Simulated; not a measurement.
{"material": "amorphous Al₀.₇Zr₀.₃O₁.₂N₀.₃ on 4H-SiC", "family": "amorphous insulators on GaN and silicon carbide", "design": {"channel": "4H-SiC", "host": "Al", "guest": "Zr", "share": 0.3, "nitrogen": 0.2}, "what": "one periodic stack of amorphous Al₀.₇Zr₀.₃O₁.₂N₀.₃ and 4H-SiC(0001), with two interfaces", "formula": "Al31Zr13C120H24N15O62Si120", "method": "Quenched from the melt with the learned potential PET-MAD, and partly relaxed in r²SCAN with the channel's inner planes held. The barriers use this stack's line-up, HSE06 edges for the channel, and dielectric-dependent PBE0 edges for the vibrating glass. The channel is two mirrored halves, whose backs are capped with hydrogen and face each other across a gap.", "check_against_measurements": {"summary": "Barriers for holes were compared with 18 photoemission values from three groups, mostly of simple oxides on GaN. A change of insulator within one group's values was 0.63 eV off, against 1.03 eV for predicting no change, but among the metal oxides alone it was hardly better than predicting no change. Barriers for electrons failed the same check (1.6 eV off, no better than no change), and oxynitrides, the interface's own dipole and the other properties are unchecked.", "properties": {"barrier for holes": {"bar": "missed, with an error in a change of 0.63 eV, where 0.5 was allowed and predicting no change gives 1.03", "least_change_taken_as_resolved": "0.65 eV"}}, "failed": {"barrier for electrons": "an error in a change of 1.63 eV, against a bar of 0.50 and 1.60 for predicting no change"}}, "known_limit": "Against 12 measured cases on GaN and SiC, ten of this method's conduction edges were within about 0.8 eV, as often high as low. MgO's was about 3 eV too low, and that of an oxide of Al and Ti 1.5 eV too high. So a change in the barrier for electrons between insulators was no better than predicting none.", "caveats": ["By our own rule, a cell is partly crystallised if its cations' strongest Bragg peak is over half a perfect crystal's. Glassy ones have 0.15 to 0.4 of it, and some lie between.", "The hybrid's gaps of these glasses can miss those of real films by about 2 eV either way. Silica's is 9.9 eV against a measured 8.9 (Afanas'ev and Stesmans, 2000), and MgO's barriers on GaN are 2.3 eV for holes and 0.1 for electrons, against a measured 1.2 and 2.8 (Supardan and colleagues, 2019)."], "against_photoemission": "This very pair wasn't compared. In the check's Al₂O₃ on 4H-SiC, the insulator's conduction edge over the channel's valence edge is 0.82 eV below one group's measured value, and the barrier for holes is 0.71 eV above one group's measured value. Nitrogen moves the valence edge, and this design may miss by another amount.", "quench_ps": 14.1, "partly_crystallised": false, "strongest_bragg_peak_of_the_cations": 0.206, "barriers_ev": {"electrons": 1.069, "holes": 0.976}, "r2scan_gap_at_one_k_point_ev": 2.451, "largest_force_left_ev_angstrom": 0.091, "structure_from_learned_potential": {"lattice_angstrom": [[9.228, 5.328, 0.0], [-9.228, 5.328, 0.0], [0.0, 0.0, 43.883]], "sites_fractional": [["Si", 0.0043, 0.514, 0.6237], ["Si", 0.1738, 0.8433, 0.6221], ["Si", 0.0086, 0.009, 0.6249], ["Si", 0.1713, 0.3415, 0.6246], ["Si", 0.338, 0.676, 0.6248], ["Si", 0.3373, 0.1775, 0.6241], ["Si", 0.4996, 0.5036, 0.6236], ["Si", 0.6687, 0.839, 0.6233], ["Si", 0.5078, 0.0084, 0.624], ["Si", 0.6768, 0.3424, 0.6269], ["Si", 0.8422, 0.6791, 0.6244], ["Si", 0.8351, 0.1691, 0.625], ["C", 0.172, 0.6746, 0.6094], ["C", 0.341, 0.0104, 0.6104], ["C", 0.1704, 0.1747, 0.6095], ["C", 0.3353, 0.507, 0.6096], ["C", 0.5041, 0.8405, 0.6094], ["C", 0.5075, 0.3398, 0.6112], ["C", 0.6699, 0.6717, 0.611], ["C", 0.8384, 0.0044, 0.6106], ["C", 0.6724, 0.1745, 0.6106], ["C", 0.8361, 0.5084, 0.6103], ["C", 0.0065, 0.8428, 0.6092], ["C", 0.0015, 0.3403, 0.612], ["Si", 0.1675, 0.6675, 0.5667], ["Si", 0.3348, 0.002, 0.567], ["Si", 0.1671, 0.1678, 0.5669], ["Si", 0.3333, 0.501, 0.567], ["Si", 0.5004, 0.8343, 0.5668], ["Si", 0.5016, 0.3342, 0.5675], ["Si", 0.6671, 0.6673, 0.5672], ["Si", 0.8342, 0.0007, 0.5672], ["Si", 0.6677, 0.1682, 0.5673], ["Si", 0.8332, 0.501, 0.5672], ["Si", 0.0009, 0.8349, 0.5667], ["Si", 0.0, 0.3344, 0.5677], ["C", 0.1667, 0.5, 0.5529], ["C", 0.3333, 0.8333, 0.5529], ["C", 0.1667, 1.0, 0.5529], ["C", 0.3333, 0.3333, 0.5529], ["C", 0.5, 0.6667, 0.5529], ["C", 0.5, 0.1667, 0.5529], ["C", 0.6667, 0.5, 0.5529], ["C", 0.8333, 0.8333, 0.5529], ["C", 0.6667, 1.0, 0.5529], ["C", 0.8333, 0.3333, 0.5529], ["C", 0.0, 0.6667, 0.5529], ["C", 0.0, 0.1667, 0.5529], ["Si", 0.1667, 0.5, 0.5097], ["Si", 0.3333, 0.8333, 0.5097], ["Si", 0.1667, 1.0, 0.5097], ["Si", 0.3333, 0.3333, 0.5097], ["Si", 0.5, 0.6667, 0.5097], ["Si", 0.5, 0.1667, 0.5097], ["Si", 0.6667, 0.5, 0.5097], ["Si", 0.8333, 0.8333, 0.5097], ["Si", 0.6667, 1.0, 0.5097], ["Si", 0.8333, 0.3333, 0.5097], ["Si", 0.0, 0.6667, 0.5097], ["Si", 0.0, 0.1667, 0.5097], ["C", 0.1667, 0.6667, 0.4954], ["C", 0.3333, 0.0, 0.4954], ["C", 0.1667, 0.1667, 0.4954], ["C", 0.3333, 0.5, 0.4954], ["C", 0.5, 0.8333, 0.4954], ["C", 0.5, 0.3333, 0.4954], ["C", 0.6667, 0.6667, 0.4954], ["C", 0.8333, 0.0, 0.4954], ["C", 0.6667, 0.1667, 0.4954], ["C", 0.8333, 0.5, 0.4954], ["C", 0.0, 0.8333, 0.4954], ["C", 0.0, 0.3333, 0.4954], ["Si", 0.1667, 0.6667, 0.4523], ["Si", 0.3333, 0.0, 0.4523], ["Si", 0.1667, 0.1667, 0.4523], ["Si", 0.3333, 0.5, 0.4523], ["Si", 0.5, 0.8333, 0.4523], ["Si", 0.5, 0.3333, 0.4523], ["Si", 0.6667, 0.6667, 0.4523], ["Si", 0.8333, 0.0, 0.4523], ["Si", 0.6667, 0.1667, 0.4523], ["Si", 0.8333, 0.5, 0.4523], ["Si", 0.0, 0.8333, 0.4523], ["Si", 0.0, 0.3333, 0.4523], ["C", 1.0, 0.5, 0.4381], ["C", 0.1667, 0.8333, 0.4381], ["C", 0.0, 0.0, 0.4381], ["C", 0.1667, 0.3333, 0.4381], ["C", 0.3333, 0.6667, 0.4381], ["C", 0.3333, 0.1667, 0.4381], ["C", 0.5, 0.5, 0.4381], ["C", 0.6667, 0.8333, 0.4381], ["C", 0.5, 1.0, 0.4381], ["C", 0.6667, 0.3333, 0.4381], ["C", 0.8333, 0.6667, 0.4381], ["C", 0.8333, 0.1667, 0.4381], ["Si", 1.0, 0.5, 0.395], ["Si", 0.1667, 0.8333, 0.395], ["Si", 0.0, 0.0, 0.395], ["Si", 0.1667, 0.3333, 0.395], ["Si", 0.3333, 0.6667, 0.395], ["Si", 0.3333, 0.1667, 0.395], ["Si", 0.5, 0.5, 0.395], ["Si", 0.6667, 0.8333, 0.395], ["Si", 0.5, 1.0, 0.395], ["Si", 0.6667, 0.3333, 0.395], ["Si", 0.8333, 0.6667, 0.395], ["Si", 0.8333, 0.1667, 0.395], ["C", 0.1667, 0.6667, 0.3806], ["C", 0.3333, 0.0, 0.3806], ["C", 0.1667, 0.1667, 0.3806], ["C", 0.3333, 0.5, 0.3806], ["C", 0.5, 0.8333, 0.3806], ["C", 0.5, 0.3333, 0.3806], ["C", 0.6667, 0.6667, 0.3806], ["C", 0.8333, 0.0, 0.3806], ["C", 0.6667, 0.1667, 0.3806], ["C", 0.8333, 0.5, 0.3806], ["C", 0.0, 0.8333, 0.3806], ["C", 0.0, 0.3333, 0.3806], ["H", 0.1667, 0.6667, 0.3562], ["H", 0.3333, 0.0, 0.3562], ["H", 0.1667, 0.1667, 0.3562], ["H", 0.3333, 0.5, 0.3562], ["H", 0.5, 0.8333, 0.3562], ["H", 0.5, 0.3333, 0.3562], ["H", 0.6667, 0.6667, 0.3562], ["H", 0.8333, 0.0, 0.3562], ["H", 0.6667, 0.1667, 0.3562], ["H", 0.8333, 0.5, 0.3562], ["H", 0.0, 0.8333, 0.3562], ["H", 0.0, 0.3333, 0.3562], ["Si", 0.9963, 0.5024, 0.9995], ["Si", 0.1659, 0.8349, 0.9981], ["Si", 0.9981, 0.9989, 0.0002], ["Si", 0.1692, 0.3387, 0.9983], ["Si", 0.3319, 0.6712, 0.0008], ["Si", 0.334, 0.1656, 0.9998], ["Si", 0.5024, 0.498, 0.0005], ["Si", 0.6597, 0.8245, 0.9992], ["Si", 0.5041, 0.0011, 0.001], ["Si", 0.6664, 0.3292, 0.0008], ["Si", 0.8322, 0.6683, 0.9998], ["Si", 0.8336, 0.1652, 0.002], ["C", 0.1642, 0.6674, 0.014], ["C", 0.3342, 0.9997, 0.0136], ["C", 0.1665, 0.1692, 0.0129], ["C", 0.3346, 0.5025, 0.0127], ["C", 0.4995, 0.8331, 0.0149], ["C", 0.4997, 0.3313, 0.0146], ["C", 0.6652, 0.6647, 0.0148], ["C", 0.8294, 0.9952, 0.0138], ["C", 0.6689, 0.1665, 0.0155], ["C", 0.8302, 0.4995, 0.0141], ["C", 0.0008, 0.8347, 0.014], ["C", 0.0017, 0.3352, 0.0135], ["Si", 0.1661, 0.6672, 0.0572], ["Si", 0.3331, 0.9996, 0.0571], ["Si", 0.1666, 0.1673, 0.057], ["Si", 0.3332, 0.5001, 0.0571], ["Si", 0.5, 0.8332, 0.0577], ["Si", 0.5001, 0.333, 0.0576], ["Si", 0.6665, 0.6665, 0.0576], ["Si", 0.8322, 0.9984, 0.0574], ["Si", 0.667, 0.1667, 0.0582], ["Si", 0.8327, 0.5001, 0.0573], ["Si", 0.0004, 0.8337, 0.0572], ["Si", 0.0008, 0.334, 0.0572], ["C", 0.1667, 0.5, 0.0716], ["C", 0.3333, 0.8333, 0.0716], ["C", 0.1667, 1.0, 0.0716], ["C", 0.3333, 0.3333, 0.0716], ["C", 0.5, 0.6667, 0.0716], ["C", 0.5, 0.1667, 0.0716], ["C", 0.6667, 0.5, 0.0716], ["C", 0.8333, 0.8333, 0.0716], ["C", 0.6667, 1.0, 0.0716], ["C", 0.8333, 0.3333, 0.0716], ["C", 0.0, 0.6667, 0.0716], ["C", 0.0, 0.1667, 0.0716], ["Si", 0.1667, 0.5, 0.1148], ["Si", 0.3333, 0.8333, 0.1148], ["Si", 0.1667, 1.0, 0.1148], ["Si", 0.3333, 0.3333, 0.1148], ["Si", 0.5, 0.6667, 0.1148], ["Si", 0.5, 0.1667, 0.1148], ["Si", 0.6667, 0.5, 0.1148], ["Si", 0.8333, 0.8333, 0.1148], ["Si", 0.6667, 1.0, 0.1148], ["Si", 0.8333, 0.3333, 0.1148], ["Si", 0.0, 0.6667, 0.1148], ["Si", 0.0, 0.1667, 0.1148], ["C", 0.1667, 0.6667, 0.1291], ["C", 0.3333, 0.0, 0.1291], ["C", 0.1667, 0.1667, 0.1291], ["C", 0.3333, 0.5, 0.1291], ["C", 0.5, 0.8333, 0.1291], ["C", 0.5, 0.3333, 0.1291], ["C", 0.6667, 0.6667, 0.1291], ["C", 0.8333, 0.0, 0.1291], ["C", 0.6667, 0.1667, 0.1291], ["C", 0.8333, 0.5, 0.1291], ["C", 0.0, 0.8333, 0.1291], ["C", 0.0, 0.3333, 0.1291], ["Si", 0.1667, 0.6667, 0.1721], ["Si", 0.3333, 0.0, 0.1721], ["Si", 0.1667, 0.1667, 0.1721], ["Si", 0.3333, 0.5, 0.1721], ["Si", 0.5, 0.8333, 0.1721], ["Si", 0.5, 0.3333, 0.1721], ["Si", 0.6667, 0.6667, 0.1721], ["Si", 0.8333, 0.0, 0.1721], ["Si", 0.6667, 0.1667, 0.1721], ["Si", 0.8333, 0.5, 0.1721], ["Si", 0.0, 0.8333, 0.1721], ["Si", 0.0, 0.3333, 0.1721], ["C", 1.0, 0.5, 0.1864], ["C", 0.1667, 0.8333, 0.1864], ["C", 0.0, 0.0, 0.1864], ["C", 0.1667, 0.3333, 0.1864], ["C", 0.3333, 0.6667, 0.1864], ["C", 0.3333, 0.1667, 0.1864], ["C", 0.5, 0.5, 0.1864], ["C", 0.6667, 0.8333, 0.1864], ["C", 0.5, 1.0, 0.1864], ["C", 0.6667, 0.3333, 0.1864], ["C", 0.8333, 0.6667, 0.1864], ["C", 0.8333, 0.1667, 0.1864], ["Si", 1.0, 0.5, 0.2295], ["Si", 0.1667, 0.8333, 0.2295], ["Si", 0.0, 0.0, 0.2295], ["Si", 0.1667, 0.3333, 0.2295], ["Si", 0.3333, 0.6667, 0.2295], ["Si", 0.3333, 0.1667, 0.2295], ["Si", 0.5, 0.5, 0.2295], ["Si", 0.6667, 0.8333, 0.2295], ["Si", 0.5, 1.0, 0.2295], ["Si", 0.6667, 0.3333, 0.2295], ["Si", 0.8333, 0.6667, 0.2295], ["Si", 0.8333, 0.1667, 0.2295], ["C", 0.1667, 0.6667, 0.2439], ["C", 0.3333, 0.0, 0.2439], ["C", 0.1667, 0.1667, 0.2439], ["C", 0.3333, 0.5, 0.2439], ["C", 0.5, 0.8333, 0.2439], ["C", 0.5, 0.3333, 0.2439], ["C", 0.6667, 0.6667, 0.2439], ["C", 0.8333, 0.0, 0.2439], ["C", 0.6667, 0.1667, 0.2439], ["C", 0.8333, 0.5, 0.2439], ["C", 0.0, 0.8333, 0.2439], ["C", 0.0, 0.3333, 0.2439], ["H", 0.1667, 0.6667, 0.2683], ["H", 0.3333, 0.0, 0.2683], ["H", 0.1667, 0.1667, 0.2683], ["H", 0.3333, 0.5, 0.2683], ["H", 0.5, 0.8333, 0.2683], ["H", 0.5, 0.3333, 0.2683], ["H", 0.6667, 0.6667, 0.2683], ["H", 0.8333, 0.0, 0.2683], ["H", 0.6667, 0.1667, 0.2683], ["H", 0.8333, 0.5, 0.2683], ["H", 0.0, 0.8333, 0.2683], ["H", 0.0, 0.3333, 0.2683], ["O", 0.1542, 0.2233, 0.8029], ["O", 0.0031, 0.5437, 0.6608], ["Al", 0.6083, 0.6289, 0.9317], ["O", 0.6016, 0.5097, 0.7866], ["N", 0.1864, 0.1987, 0.7107], ["Zr", 0.4132, 0.4007, 0.8133], ["Al", 0.8746, 0.957, 0.8461], ["O", 0.9927, 0.5141, 0.9629], ["O", 0.3379, 0.0238, 0.7018], ["O", 0.5674, 0.1551, 0.7513], ["Al", 0.2714, 0.4944, 0.9239], ["N", 0.8218, 0.9946, 0.7113], ["O", 0.3582, 0.8627, 0.9167], ["O", 0.9837, 0.1556, 0.9088], ["Al", 0.34, 0.3514, 0.6889], ["Zr", 0.7951, 0.2627, 0.7621], ["Al", 0.5167, 0.3243, 0.9425], ["Al", 0.8676, 0.4191, 0.6906], ["O", 0.8389, 0.1648, 0.9638], ["O", 0.3294, 0.1906, 0.6614], ["N", 0.3468, 0.6897, 0.6638], ["O", 0.8288, 0.6821, 0.9633], ["N", 0.3836, 0.2042, 0.8318], ["O", 0.9403, 0.6331, 0.9074], ["O", 0.7626, 0.2623, 0.714], ["O", 0.7197, 0.0371, 0.7729], ["Al", 0.9964, 0.1675, 0.9465], ["N", 0.4628, 0.7208, 0.7753], ["Zr", 0.9732, 0.8258, 0.9294], ["O", 0.2979, 0.914, 0.7583], ["O", 0.0974, 0.0329, 0.7601], ["N", 0.61, 0.6767, 0.7111], ["Zr", 0.8119, 0.8037, 0.6984], ["O", 0.8703, 0.791, 0.8521], ["Al", 0.6744, 0.9913, 0.6858], ["O", 0.0236, 0.0182, 0.6625], ["Zr", 0.5057, 0.5801, 0.7504], ["O", 0.6538, 0.3014, 0.9631], ["O", 0.6581, 0.8354, 0.6617], ["Zr", 0.5377, 0.2059, 0.7084], ["O", 0.0565, 0.8723, 0.708], ["Al", 0.0402, 0.7151, 0.685], ["O", 0.4876, 0.3537, 0.7115], ["Zr", 0.5429, 0.9229, 0.8762], ["Al", 0.9461, 0.4809, 0.9239], ["Al", 0.009, 0.5694, 0.7929], ["N", 0.5436, 0.5041, 0.8528], ["O", 0.9981, 0.3944, 0.7942], ["N", 0.4563, 0.6511, 0.9122], ["O", 0.9917, 0.2069, 0.7495], ["Zr", 0.7569, 0.6006, 0.8771], ["O", 0.1415, 0.551, 0.9168], ["O", 0.1761, 0.3431, 0.6619], ["Zr", 0.8725, 0.9807, 0.7611], ["Al", 0.1863, 0.0471, 0.6872], ["O", 0.7708, 0.7552, 0.9097], ["O", 0.882, 0.5923, 0.8202], ["O", 0.3342, 0.6877, 0.9627], ["Al", 0.1064, 0.3555, 0.8182], ["O", 0.2615, 0.3876, 0.8909], ["O", 0.461, 0.1691, 0.9159], ["O", 0.7524, 0.0122, 0.8578], ["O", 0.1415, 0.9199, 0.8204], ["Al", 0.184, 0.0998, 0.8268], ["Zr", 0.7941, 0.2466, 0.8682], ["Al", 0.1748, 0.2255, 0.755], ["Al", 0.0916, 0.2395, 0.8788], ["O", 0.5168, 0.9144, 0.7122], ["O", 0.5291, 0.0042, 0.9637], ["N", 0.8128, 0.2987, 0.9117], ["O", 0.8831, 0.9174, 0.8054], ["O", 0.8689, 0.7068, 0.6611], ["N", 0.5614, 0.1116, 0.8623], ["Zr", 0.5148, 0.2943, 0.8762], ["Al", 0.361, 0.6733, 0.8132], ["O", 0.6997, 0.346, 0.6645], ["O", 0.1965, 0.6791, 0.8077], ["O", 0.8922, 0.586, 0.709], ["O", 0.1922, 0.7131, 0.7055], ["O", 0.9934, 0.0099, 0.9622], ["Zr", 0.0016, 0.1998, 0.6988], ["Al", 0.5071, 0.1274, 0.8231], ["O", 0.4529, 0.7423, 0.8495], ["O", 0.5197, 0.0065, 0.6618], ["O", 0.0287, 0.4066, 0.7026], ["N", 0.292, 0.4891, 0.8291], ["Al", 0.2007, 0.5566, 0.6927], ["N", 0.1672, 0.8412, 0.9587], ["Al", 0.6889, 0.1558, 0.9395], ["O", 0.4788, 0.4993, 0.6607], ["Al", 0.7238, 0.4528, 0.8002], ["O", 0.1612, 0.3387, 0.9589], ["O", 0.5078, 0.4837, 0.9628], ["O", 0.6281, 0.793, 0.962], ["Al", 0.8825, 0.636, 0.7476], ["O", 0.0049, 0.3049, 0.853], ["Al", 0.212, 0.7175, 0.938], ["Al", 0.3051, 0.0082, 0.9317], ["O", 0.062, 0.0897, 0.8553], ["O", 0.337, 0.3867, 0.7647], ["O", 0.7283, 0.3988, 0.8622], ["Al", 0.2333, 0.8545, 0.7967], ["O", 0.6406, 0.9889, 0.9171], ["N", 0.5964, 0.4592, 0.9109], ["O", 0.4274, 0.9541, 0.8067], ["O", 0.1818, 0.8521, 0.6595], ["Al", 0.9493, 0.7878, 0.814], ["Al", 0.3532, 0.8665, 0.6872], ["Al", 0.1339, 0.8987, 0.7461], ["O", 0.3338, 0.5131, 0.7077], ["Al", 0.5038, 0.8315, 0.9392], ["O", 0.8246, 0.7705, 0.7462], ["Al", 0.4827, 0.6488, 0.6819], ["Al", 0.4139, 0.5631, 0.8687], ["N", 0.0333, 0.7485, 0.7742], ["Zr", 0.501, 0.9265, 0.7607], ["O", 0.8244, 0.1473, 0.6625], ["O", 0.3482, 0.1716, 0.9623], ["O", 0.1519, 0.9741, 0.9099], ["O", 0.6709, 0.2662, 0.8062], ["N", 0.8296, 0.4672, 0.766]]}, "structure_after_r2scan": {"lattice_angstrom": [[9.228, 5.328, 0.0], [-9.228, 5.328, 0.0], [0.0, 0.0, 43.883]], "sites_fractional": [["Si", 0.0018, 0.5083, 0.6238], ["Si", 0.1708, 0.8382, 0.6224], ["Si", 0.006, 0.0042, 0.6249], ["Si", 0.1688, 0.3368, 0.6248], ["Si", 0.3356, 0.6711, 0.6251], ["Si", 0.3347, 0.1724, 0.6244], ["Si", 0.4969, 0.4986, 0.624], ["Si", 0.6662, 0.8343, 0.6237], ["Si", 0.5051, 0.0038, 0.6244], ["Si", 0.6742, 0.3376, 0.627], ["Si", 0.84, 0.674, 0.6245], ["Si", 0.8324, 0.1641, 0.6253], ["C", 0.1696, 0.6703, 0.6096], ["C", 0.3383, 0.0058, 0.6106], ["C", 0.1685, 0.1708, 0.6097], ["C", 0.3334, 0.5029, 0.6097], ["C", 0.5019, 0.8365, 0.6097], ["C", 0.505, 0.3356, 0.6115], ["C", 0.6676, 0.6673, 0.6113], ["C", 0.836, 0.0002, 0.6107], ["C", 0.6699, 0.1702, 0.6108], ["C", 0.8343, 0.5041, 0.6103], ["C", 0.0043, 0.8385, 0.6093], ["C", 0.9994, 0.3359, 0.612], ["Si", 0.1672, 0.6669, 0.5669], ["Si", 0.3345, 0.0013, 0.5672], ["Si", 0.1668, 0.1673, 0.5671], ["Si", 0.3329, 0.5004, 0.5672], ["Si", 0.5001, 0.8336, 0.567], ["Si", 0.5012, 0.3335, 0.5677], ["Si", 0.6667, 0.6665, 0.5674], ["Si", 0.8339, 0.9999, 0.5674], ["Si", 0.6672, 0.1674, 0.5675], ["Si", 0.8329, 0.5004, 0.5673], ["Si", 0.0006, 0.8343, 0.5668], ["Si", 0.9996, 0.3335, 0.5678], ["C", 0.1667, 0.5, 0.5529], ["C", 0.3333, 0.8333, 0.5529], ["C", 0.1667, 1.0, 0.5529], ["C", 0.3333, 0.3333, 0.5529], ["C", 0.5, 0.6667, 0.5529], ["C", 0.5, 0.1667, 0.5529], ["C", 0.6667, 0.5, 0.5529], ["C", 0.8333, 0.8333, 0.5529], ["C", 0.6667, 1.0, 0.5529], ["C", 0.8333, 0.3333, 0.5529], ["C", 0.0, 0.6667, 0.5529], ["C", 0.0, 0.1667, 0.5529], ["Si", 0.1667, 0.5, 0.5097], ["Si", 0.3333, 0.8333, 0.5097], ["Si", 0.1667, 1.0, 0.5097], ["Si", 0.3333, 0.3333, 0.5097], ["Si", 0.5, 0.6667, 0.5097], ["Si", 0.5, 0.1667, 0.5097], ["Si", 0.6667, 0.5, 0.5097], ["Si", 0.8333, 0.8333, 0.5097], ["Si", 0.6667, 1.0, 0.5097], ["Si", 0.8333, 0.3333, 0.5097], ["Si", 0.0, 0.6667, 0.5097], ["Si", 0.0, 0.1667, 0.5097], ["C", 0.1667, 0.6667, 0.4954], ["C", 0.3333, 0.0, 0.4954], ["C", 0.1667, 0.1667, 0.4954], ["C", 0.3333, 0.5, 0.4954], ["C", 0.5, 0.8333, 0.4954], ["C", 0.5, 0.3333, 0.4954], ["C", 0.6667, 0.6667, 0.4954], ["C", 0.8333, 0.0, 0.4954], ["C", 0.6667, 0.1667, 0.4954], ["C", 0.8333, 0.5, 0.4954], ["C", 0.0, 0.8333, 0.4954], ["C", 0.0, 0.3333, 0.4954], ["Si", 0.1667, 0.6667, 0.4523], ["Si", 0.3333, 0.0, 0.4523], ["Si", 0.1667, 0.1667, 0.4523], ["Si", 0.3333, 0.5, 0.4523], ["Si", 0.5, 0.8333, 0.4523], ["Si", 0.5, 0.3333, 0.4523], ["Si", 0.6667, 0.6667, 0.4523], ["Si", 0.8333, 0.0, 0.4523], ["Si", 0.6667, 0.1667, 0.4523], ["Si", 0.8333, 0.5, 0.4523], ["Si", 0.0, 0.8333, 0.4523], ["Si", 0.0, 0.3333, 0.4523], ["C", 1.0, 0.5, 0.4381], ["C", 0.1667, 0.8333, 0.4381], ["C", 0.0, 0.0, 0.4381], ["C", 0.1667, 0.3333, 0.4381], ["C", 0.3333, 0.6667, 0.4381], ["C", 0.3333, 0.1667, 0.4381], ["C", 0.5, 0.5, 0.4381], ["C", 0.6667, 0.8333, 0.4381], ["C", 0.5, 1.0, 0.4381], ["C", 0.6667, 0.3333, 0.4381], ["C", 0.8333, 0.6667, 0.4381], ["C", 0.8333, 0.1667, 0.4381], ["Si", 1.0, 0.5, 0.395], ["Si", 0.1667, 0.8333, 0.395], ["Si", 0.0, 0.0, 0.395], ["Si", 0.1667, 0.3333, 0.395], ["Si", 0.3333, 0.6667, 0.395], ["Si", 0.3333, 0.1667, 0.395], ["Si", 0.5, 0.5, 0.395], ["Si", 0.6667, 0.8333, 0.395], ["Si", 0.5, 1.0, 0.395], ["Si", 0.6667, 0.3333, 0.395], ["Si", 0.8333, 0.6667, 0.395], ["Si", 0.8333, 0.1667, 0.395], ["C", 0.1667, 0.6667, 0.3806], ["C", 0.3333, 0.0, 0.3806], ["C", 0.1667, 0.1667, 0.3806], ["C", 0.3333, 0.5, 0.3806], ["C", 0.5, 0.8333, 0.3806], ["C", 0.5, 0.3333, 0.3806], ["C", 0.6667, 0.6667, 0.3806], ["C", 0.8333, 0.0, 0.3806], ["C", 0.6667, 0.1667, 0.3806], ["C", 0.8333, 0.5, 0.3806], ["C", 0.0, 0.8333, 0.3806], ["C", 0.0, 0.3333, 0.3806], ["H", 0.1667, 0.6667, 0.3562], ["H", 0.3333, 0.0, 0.3562], ["H", 0.1667, 0.1667, 0.3562], ["H", 0.3333, 0.5, 0.3562], ["H", 0.5, 0.8333, 0.3562], ["H", 0.5, 0.3333, 0.3562], ["H", 0.6667, 0.6667, 0.3562], ["H", 0.8333, 0.0, 0.3562], ["H", 0.6667, 0.1667, 0.3562], ["H", 0.8333, 0.5, 0.3562], ["H", 0.0, 0.8333, 0.3562], ["H", 0.0, 0.3333, 0.3562], ["Si", 0.9948, 0.4991, 0.9995], ["Si", 0.1635, 0.8311, 0.998], ["Si", 0.9954, 0.9949, 0.0002], ["Si", 0.1661, 0.3338, 0.9983], ["Si", 0.3296, 0.6671, 0.001], ["Si", 0.3318, 0.1629, 0.9998], ["Si", 0.5013, 0.4949, 0.0003], ["Si", 0.6565, 0.8209, 0.999], ["Si", 0.5013, 0.9973, 0.0008], ["Si", 0.6639, 0.3257, 0.0007], ["Si", 0.8309, 0.6655, 0.0001], ["Si", 0.8304, 0.1612, 0.0018], ["C", 0.1623, 0.664, 0.0143], ["C", 0.3322, 0.9969, 0.0136], ["C", 0.1643, 0.1657, 0.013], ["C", 0.3327, 0.4987, 0.0125], ["C", 0.4969, 0.8298, 0.015], ["C", 0.498, 0.3285, 0.0147], ["C", 0.6636, 0.662, 0.0148], ["C", 0.8271, 0.9921, 0.0139], ["C", 0.6665, 0.1631, 0.0154], ["C", 0.8286, 0.4962, 0.014], ["C", 0.9992, 0.8319, 0.0143], ["C", 0.9991, 0.3318, 0.0134], ["Si", 0.1657, 0.6666, 0.0571], ["Si", 0.3328, 0.9991, 0.0569], ["Si", 0.1663, 0.1667, 0.0568], ["Si", 0.3329, 0.4994, 0.0568], ["Si", 0.4996, 0.8328, 0.0576], ["Si", 0.4999, 0.3325, 0.0575], ["Si", 0.6662, 0.666, 0.0574], ["Si", 0.8315, 0.9976, 0.0572], ["Si", 0.6666, 0.1661, 0.0579], ["Si", 0.8323, 0.4994, 0.0571], ["Si", 0.0002, 0.8332, 0.0571], ["Si", 0.0003, 0.3334, 0.057], ["C", 0.1667, 0.5, 0.0716], ["C", 0.3333, 0.8333, 0.0716], ["C", 0.1667, 1.0, 0.0716], ["C", 0.3333, 0.3333, 0.0716], ["C", 0.5, 0.6667, 0.0716], ["C", 0.5, 0.1667, 0.0716], ["C", 0.6667, 0.5, 0.0716], ["C", 0.8333, 0.8333, 0.0716], ["C", 0.6667, 1.0, 0.0716], ["C", 0.8333, 0.3333, 0.0716], ["C", 0.0, 0.6667, 0.0716], ["C", 0.0, 0.1667, 0.0716], ["Si", 0.1667, 0.5, 0.1148], ["Si", 0.3333, 0.8333, 0.1148], ["Si", 0.1667, 1.0, 0.1148], ["Si", 0.3333, 0.3333, 0.1148], ["Si", 0.5, 0.6667, 0.1148], ["Si", 0.5, 0.1667, 0.1148], ["Si", 0.6667, 0.5, 0.1148], ["Si", 0.8333, 0.8333, 0.1148], ["Si", 0.6667, 1.0, 0.1148], ["Si", 0.8333, 0.3333, 0.1148], ["Si", 0.0, 0.6667, 0.1148], ["Si", 0.0, 0.1667, 0.1148], ["C", 0.1667, 0.6667, 0.1291], ["C", 0.3333, 0.0, 0.1291], ["C", 0.1667, 0.1667, 0.1291], ["C", 0.3333, 0.5, 0.1291], ["C", 0.5, 0.8333, 0.1291], ["C", 0.5, 0.3333, 0.1291], ["C", 0.6667, 0.6667, 0.1291], ["C", 0.8333, 0.0, 0.1291], ["C", 0.6667, 0.1667, 0.1291], ["C", 0.8333, 0.5, 0.1291], ["C", 0.0, 0.8333, 0.1291], ["C", 0.0, 0.3333, 0.1291], ["Si", 0.1667, 0.6667, 0.1721], ["Si", 0.3333, 0.0, 0.1721], ["Si", 0.1667, 0.1667, 0.1721], ["Si", 0.3333, 0.5, 0.1721], ["Si", 0.5, 0.8333, 0.1721], ["Si", 0.5, 0.3333, 0.1721], ["Si", 0.6667, 0.6667, 0.1721], ["Si", 0.8333, 0.0, 0.1721], ["Si", 0.6667, 0.1667, 0.1721], ["Si", 0.8333, 0.5, 0.1721], ["Si", 0.0, 0.8333, 0.1721], ["Si", 0.0, 0.3333, 0.1721], ["C", 1.0, 0.5, 0.1864], ["C", 0.1667, 0.8333, 0.1864], ["C", 0.0, 0.0, 0.1864], ["C", 0.1667, 0.3333, 0.1864], ["C", 0.3333, 0.6667, 0.1864], ["C", 0.3333, 0.1667, 0.1864], ["C", 0.5, 0.5, 0.1864], ["C", 0.6667, 0.8333, 0.1864], ["C", 0.5, 1.0, 0.1864], ["C", 0.6667, 0.3333, 0.1864], ["C", 0.8333, 0.6667, 0.1864], ["C", 0.8333, 0.1667, 0.1864], ["Si", 1.0, 0.5, 0.2295], ["Si", 0.1667, 0.8333, 0.2295], ["Si", 0.0, 0.0, 0.2295], ["Si", 0.1667, 0.3333, 0.2295], ["Si", 0.3333, 0.6667, 0.2295], ["Si", 0.3333, 0.1667, 0.2295], ["Si", 0.5, 0.5, 0.2295], ["Si", 0.6667, 0.8333, 0.2295], ["Si", 0.5, 1.0, 0.2295], ["Si", 0.6667, 0.3333, 0.2295], ["Si", 0.8333, 0.6667, 0.2295], ["Si", 0.8333, 0.1667, 0.2295], ["C", 0.1667, 0.6667, 0.2439], ["C", 0.3333, 0.0, 0.2439], ["C", 0.1667, 0.1667, 0.2439], ["C", 0.3333, 0.5, 0.2439], ["C", 0.5, 0.8333, 0.2439], ["C", 0.5, 0.3333, 0.2439], ["C", 0.6667, 0.6667, 0.2439], ["C", 0.8333, 0.0, 0.2439], ["C", 0.6667, 0.1667, 0.2439], ["C", 0.8333, 0.5, 0.2439], ["C", 0.0, 0.8333, 0.2439], ["C", 0.0, 0.3333, 0.2439], ["H", 0.1667, 0.6667, 0.2683], ["H", 0.3333, 0.0, 0.2683], ["H", 0.1667, 0.1667, 0.2683], ["H", 0.3333, 0.5, 0.2683], ["H", 0.5, 0.8333, 0.2683], ["H", 0.5, 0.3333, 0.2683], ["H", 0.6667, 0.6667, 0.2683], ["H", 0.8333, 0.0, 0.2683], ["H", 0.6667, 0.1667, 0.2683], ["H", 0.8333, 0.5, 0.2683], ["H", 0.0, 0.8333, 0.2683], ["H", 0.0, 0.3333, 0.2683], ["O", 0.1434, 0.2056, 0.8035], ["O", 0.0011, 0.5328, 0.6612], ["Al", 0.5962, 0.6117, 0.9303], ["O", 0.5906, 0.4915, 0.7866], ["N", 0.1784, 0.185, 0.7109], ["Zr", 0.4015, 0.381, 0.813], ["Al", 0.8652, 0.9398, 0.8458], ["O", 0.9944, 0.5126, 0.9627], ["O", 0.3305, 0.0115, 0.7027], ["O", 0.5577, 0.1397, 0.751], ["Al", 0.2612, 0.4787, 0.9232], ["N", 0.8152, 0.9828, 0.7114], ["O", 0.3482, 0.847, 0.9168], ["O", 0.975, 0.1388, 0.9088], ["Al", 0.3326, 0.3398, 0.689], ["Zr", 0.7868, 0.2465, 0.7618], ["Al", 0.5103, 0.3122, 0.9424], ["Al", 0.86, 0.4058, 0.6907], ["O", 0.8332, 0.1568, 0.9637], ["O", 0.325, 0.1811, 0.6619], ["N", 0.341, 0.6805, 0.6642], ["O", 0.8304, 0.6791, 0.9637], ["N", 0.3737, 0.1859, 0.8318], ["O", 0.9327, 0.6208, 0.9078], ["O", 0.7532, 0.2467, 0.7136], ["O", 0.7103, 0.0208, 0.7729], ["Al", 0.9894, 0.1576, 0.9463], ["N", 0.4523, 0.7031, 0.7753], ["Zr", 0.9644, 0.8146, 0.9289], ["O", 0.2889, 0.8963, 0.7586], ["O", 0.0903, 0.0176, 0.7606], ["N", 0.6023, 0.6671, 0.7118], ["Zr", 0.8025, 0.7903, 0.6984], ["O", 0.8609, 0.7744, 0.8522], ["Al", 0.6682, 0.9826, 0.686], ["O", 0.0201, 0.0106, 0.6626], ["Zr", 0.4936, 0.5616, 0.7504], ["O", 0.6492, 0.2949, 0.9634], ["O", 0.6539, 0.8281, 0.6619], ["Zr", 0.5293, 0.1941, 0.7085], ["O", 0.0488, 0.8593, 0.7082], ["Al", 0.0333, 0.7035, 0.685], ["O", 0.4799, 0.3429, 0.7125], ["Zr", 0.5348, 0.9068, 0.8753], ["Al", 0.9388, 0.4693, 0.9239], ["Al", 0.9983, 0.5515, 0.7926], ["N", 0.5324, 0.4838, 0.8531], ["O", 0.9861, 0.3761, 0.7943], ["N", 0.4456, 0.6344, 0.9122], ["O", 0.9829, 0.1915, 0.7497], ["Zr", 0.7463, 0.5836, 0.8764], ["O", 0.1338, 0.5376, 0.9166], ["O", 0.1724, 0.3376, 0.6623], ["Zr", 0.8642, 0.9655, 0.7611], ["Al", 0.1796, 0.0341, 0.6873], ["O", 0.7598, 0.7388, 0.9095], ["O", 0.8698, 0.5744, 0.82], ["O", 0.3283, 0.6815, 0.9631], ["Al", 0.0959, 0.3381, 0.818], ["O", 0.2507, 0.3707, 0.8907], ["O", 0.4572, 0.1546, 0.9165], ["O", 0.7436, 0.9955, 0.8576], ["O", 0.1315, 0.9007, 0.8209], ["Al", 0.1735, 0.0807, 0.8267], ["Zr", 0.7854, 0.2303, 0.8686], ["Al", 0.165, 0.2084, 0.7547], ["Al", 0.0816, 0.2214, 0.8785], ["O", 0.5092, 0.9002, 0.7122], ["O", 0.524, 0.9976, 0.9636], ["N", 0.8065, 0.2857, 0.9119], ["O", 0.8733, 0.8993, 0.8054], ["O", 0.8663, 0.6976, 0.6613], ["N", 0.5524, 0.0963, 0.8623], ["Zr", 0.5058, 0.2773, 0.876], ["Al", 0.3503, 0.655, 0.8131], ["O", 0.6959, 0.3393, 0.6645], ["O", 0.1852, 0.66, 0.808], ["O", 0.8854, 0.572, 0.709], ["O", 0.1849, 0.7007, 0.7056], ["O", 0.9899, 0.0035, 0.9624], ["Zr", 0.9944, 0.1874, 0.6988], ["Al", 0.4976, 0.1101, 0.8227], ["O", 0.4427, 0.7233, 0.8496], ["O", 0.5145, 0.9992, 0.6624], ["O", 0.0206, 0.3938, 0.7034], ["N", 0.2825, 0.471, 0.8291], ["Al", 0.1916, 0.5433, 0.6922], ["N", 0.1635, 0.8341, 0.9588], ["Al", 0.6792, 0.1419, 0.939], ["O", 0.4734, 0.4908, 0.6612], ["Al", 0.7139, 0.4356, 0.7994], ["O", 0.1548, 0.3298, 0.9588], ["O", 0.5082, 0.4778, 0.9629], ["O", 0.6209, 0.7872, 0.9623], ["Al", 0.8747, 0.6213, 0.7473], ["O", 0.9956, 0.2883, 0.8531], ["Al", 0.2008, 0.7029, 0.9386], ["Al", 0.2984, 0.9925, 0.9312], ["O", 0.052, 0.0714, 0.8553], ["O", 0.3249, 0.3683, 0.7648], ["O", 0.7207, 0.3825, 0.8628], ["Al", 0.2226, 0.8353, 0.7968], ["O", 0.6306, 0.9752, 0.9165], ["N", 0.5875, 0.4436, 0.9106], ["O", 0.4178, 0.9352, 0.8069], ["O", 0.1771, 0.8441, 0.66], ["Al", 0.9394, 0.7694, 0.8137], ["Al", 0.3462, 0.8543, 0.6874], ["Al", 0.1264, 0.8838, 0.7462], ["O", 0.3263, 0.5015, 0.708], ["Al", 0.4944, 0.8183, 0.9387], ["O", 0.8197, 0.7577, 0.7461], ["Al", 0.4751, 0.6381, 0.6825], ["Al", 0.4021, 0.5444, 0.8681], ["N", 0.0244, 0.7316, 0.7743], ["Zr", 0.4912, 0.909, 0.7607], ["O", 0.8194, 0.1403, 0.6628], ["O", 0.3441, 0.1683, 0.9624], ["O", 0.1451, 0.9609, 0.9096], ["O", 0.6604, 0.2495, 0.8057], ["N", 0.8207, 0.4511, 0.7655]]}, "definitions": "The barrier for holes is the channel's valence edge less the insulator's, and that for electrons is the insulator's conduction edge less the channel's. By our own rule, the glass's valence edge passes over one filled level for every 20 anions, which in oxides usually puts it 0.2 to 0.7 eV under the highest, and with nitrogen can put it further. Its conduction edge passes over up to as many empty levels that are spread over fewer than ten atoms.", "run_times": ["r²SCAN and HSE06 on the channel's crystal (8 atoms): 8 s on 16 vCPUs (Intel Xeon).", "melt, quench and vibrations of the glass with PET-MAD, 6 runs (115 atoms): 2,243 to 3,361 s each on 4 vCPUs (AMD EPYC).", "r²SCAN relaxation of the glass in the DFT code, 6 runs (115 atoms): 124 to 427 s each on 16 vCPUs (AMD EPYC).", "levels of the glass in the DFT code, once with HSE06 and twice with dielectric-dependent PBE0, 6 runs (115 atoms): 169 to 324 s each on 16 vCPUs (AMD EPYC, Intel Xeon).", "melt and quench of the insulator on the channel with PET-MAD, 10 runs (289 atoms): 1,290 to 4,561 s each on 16 vCPUs (AMD EPYC).", "r²SCAN relaxation of the stack in the DFT code, 10 runs (385 atoms): 181 to 527 s each on 16 vCPUs (AMD EPYC, Intel Xeon)."]}